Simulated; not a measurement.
{"formula": "Ba2Sb2O5", "space_group": "P2_1/c", "property": "band gap", "method": {"name": "HSE06, without phonons or spin–orbit coupling, but for the values that name the coupling", "program": "dft", "known_error": "In our tests on 31 oxides and halides of Zn, Cd, Ga, In, Ge, Sn or Sb, HSE06's gap was nearly always narrower than the measured one, by 0.55 eV on average."}, "notes": ["The change that spin–orbit coupling makes to the gap is from HSE06 made self-consistent with it.", "Coordinates of k are in the reciprocal axes of the conventional cell."], "caution": "The crystal's structure or ground state is in some doubt; see the notes after the results.", "structure": {"cell": {"a": 7.213, "b": 7.579, "c": 5.968, "beta": 95.42}, "sites": [["Ba", "4e", 0.3572, 0.0764, 0.2391], ["Sb", "4e", 0.1365, 0.6149, 0.242], ["O", "2a", 0, 0, 0], ["O", "4e", 0.3087, 0.0808, 0.7179], ["O", "4e", 0.3145, 0.7409, 0.4568]], "relaxed_in": "r²SCAN", "starting_structure": "a guess, made by putting other elements into another crystal's structure, and relaxing or resizing it with learned potentials"}, "values": {"band_gap_eV": 2.73, "gap_type": "direct", "valence_top_at": "zone-boundary point k = (0.5, 0, 0)", "conduction_bottom_at": "zone-boundary point k = (0.5, 0, 0)", "least_direct_gap_eV": 2.73, "band_gap_with_spin_orbit_eV": 2.73, "least_direct_gap_with_spin_orbit_eV": 2.73}, "ground_state": {"method": "r²SCAN", "program": "dft", "energy_above_hull_meV_per_atom": 52, "band_gap_eV": 2.16, "band_gap_with_spin_orbit_eV": 2.15, "magnetic_order": "none"}, "notes_on_the_results": {"notes": ["The valence bands are as high at Γ, to within 0.01 eV.", "The remaining notes are on the crystal's structure and ground state.", "The crystal lies 52 meV per atom above another structure of this formula, one from the Materials Project in space group Pnma."]}, "run_times": {"this_property": ["HSE06 single point with band energies, 2 runs (18 atoms): 12 s (12 k-points, bands at 1 k-point) and 28 s (36 k-points, bands at 4 k-points) on 16 vCPUs (AMD EPYC).", "HSE06+SOC single point with band energies (18 atoms, 12 k-points, bands at 1 k-point): 41 s on 32 vCPUs (AMD EPYC).", "Together these used 33 vCPU-minutes."]}}